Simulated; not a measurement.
{"formula": "GaSeCl", "space_group": "Pnnm", "property": "refractive index and optical absorption", "method": {"name": "r²SCAN+rVV10 by independent particles, moved to HSE06's gap, without excitons, local fields, phonons or spin–orbit coupling", "program": "dft", "known_error": "In our tests on 54 crystals with direct gaps over 1.2 eV, it missed the refractive index measured below the gap by 3% on average, while Abbe numbers were about a quarter too high, and absorption near the edge was often only half the measured."}, "notes": ["Local fields would lower the index and the absorption most for light polarised perpendicular to its layers. In our tests on four layered semiconductors, that index less the one within the layers was 0.2 to 0.6 too high, so a large birefringence may be half the real one, and a small one many times too small or of the wrong sign.", "The onsets share the error of HSE06's gap. In our tests on 150 semiconductors to which it gave 1 to 4 eV, HSE06 missed the measured gap by 0.3 eV on average, and was up to about 1 eV too narrow in ionic ones.", "The remaining notes are on the crystal's structure and ground state.", "The gap in r²SCAN+rVV10 is typically 20 to 30% too narrow, by our tests."], "caution": "Some of these results are doubtful; see the notes after them.", "values": {"refractive_index_at_long_wavelengths": 2.21, "electronic_permittivity": 4.88, "refractive_index_at_589_nm": 2.3, "refractive_index_at_589_nm_by_polarisation": {"along a": 2.34, "along b": 2.2, "along c": 2.37}, "birefringence_at_long_wavelengths": 0.133, "birefringence_at_589_nm": 0.173, "abbe_number": 17, "onset_of_direct_absorption_at_1_per_μm_eV": 3.75, "onset_above_band_gap_eV": 0.03, "onset_of_direct_absorption_at_10_per_μm_eV": 4.26, "direct_absorption_at_589_nm_per_μm": 0, "efficiency_of_an_ideal_solar_cell_0.5_μm_thick_by_direct_absorption_percent": 0.4}, "structure": {"cell": {"a": 5.571, "b": 14.268, "c": 3.777}, "sites": [["Ga", "4g", 0.0225, 0.1884, 0], ["Se", "4g", 0.2519, 0.3334, 0], ["Cl", "4g", 0.266, 0.0709, 0]], "relaxed_in": "r²SCAN+rVV10", "starting_structure": "a calculated one from the Materials Project"}, "ground_state": {"method": "r²SCAN+rVV10", "program": "dft", "energy_above_hull_meV_per_atom": 0, "magnetic_order": "none"}, "notes_on_the_results": {"notes": ["Every transition is moved up by 0.61 eV, which makes the least direct gap 3.72 eV, as in HSE06. That is also its band gap.", "The transition across r²SCAN+rVV10's least direct gap, at Γ, is allowed: its Kane energy 2|p|²/m is 6.70 eV, as a mean over polarisations (0.00 along a, 4.5 along b and 16 along c). That is summed over the 2 transitions within about 0.03 eV of the lowest. Another strong transition lies only 0.08 eV higher, and isn't counted.", "The polarisations' onsets lie close together: their spread, from where one reaches 1 per μm to where all do, is 0.06 eV.", "Up to 11 eV, the mean ε₂, smoothed by 0.1 eV, has peaks of 7.7 at 5.4 eV and 7.4 at 7.3 eV.", "Spin–orbit coupling, which is left out, narrows the band gap by 0.09 eV, and may move the onsets by as much."]}, "run_times": {"this_property": ["HSE06 single point with band energies (12 atoms, 18 k-points, bands at 4 k-points): 24 s on 16 vCPUs (AMD EPYC).", "r²SCAN+rVV10 single point with independent-particle optics (12 atoms, 72 k-points, 127 bands, k·p interpolation between the k-points): 2.0 min on 4 vCPUs (Intel Xeon).", "r²SCAN+rVV10 single point with independent-particle optics (12 atoms, 72 k-points, 1 k-point for the optics, 25 empty bands): 45 s on 4 vCPUs (Intel Xeon).", "Together these used 17 vCPU-minutes."]}}